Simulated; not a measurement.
{"formula": "Ba2MgB6O12", "space_group": "R-3", "property": "quasiparticle band gap", "method": {"name": "G₀W₀ from r²SCAN, without phonons or spin–orbit coupling, but for the values that name the coupling", "program": "dft", "known_error": "In our tests on 11 crystals to which it gave over 7 eV, G₀W₀ from r²SCAN missed the measured band gap by 0.45 eV on average and by up to 0.9, and was too wide in all five oxides and too narrow in three of four fluorides."}, "notes": ["For the gap with spin–orbit coupling, each band edge is moved as the coupling moves it in r²SCAN.", "Excitons absorb light below this gap: by some tens of meV in a covalent semiconductor, by up to several tenths of an eV in an oxide, and by 1 to 4 eV where molecular ions or separate groups, such as NO₂⁻ or VO₄³⁻, hold them.", "The DFT code gives the quasiparticle levels, and our own scripts extrapolate them in plane waves and k-points and interpolate them onto a denser mesh of k-points.", "Coordinates of k are in the reciprocal axes of the conventional cell."], "structure": {"cell": {"a": 7.079, "c": 16.611}, "sites": [["Ba", "6c", 0, 0, 0.2114], ["Mg", "3a", 0, 0, 0], ["B", "18f", 0.0563, 0.2245, 0.5885], ["O", "18f", 0.005, 0.7674, 0.0794], ["O", "18f", 0.0534, 0.2153, 0.4113]], "relaxed_in": "r²SCAN", "starting_structure": "a measured one from the Crystallography Open Database"}, "values": {"band_gap_eV": 8.55, "gap_type": "indirect", "valence_top_at": "near k = (0.39, 0.33, 0.06)", "conduction_bottom_at": "Γ", "least_direct_gap_eV": 8.91, "least_direct_gap_at": "Γ", "numerical_error_eV": 0.1, "quasiparticle_weight_at_valence_top": 0.8, "quasiparticle_weight_at_conduction_bottom": 0.87, "gap_between_the_same_states_in_r²SCAN_eV": 6.1, "gap_between_the_same_states_with_bare_exchange_eV": 15.9, "band_gap_with_spin_orbit_eV": 8.55, "valence_top_with_spin_orbit_at": "near k = (0.36, 0.33, 0.19)", "least_direct_gap_with_spin_orbit_eV": 8.91}, "measured": ["Measured: optical gap 6.97 eV (single crystal, UV transmission cut-off)."], "ground_state": {"method": "r²SCAN", "program": "dft", "energy_above_hull_meV_per_atom": 0, "band_gap_eV": 6.1, "magnetic_order": "none"}, "notes_on_the_results": {"notes": ["On 27 k-points, with the screening and the empty bands cut off at 100 eV, G₀W₀'s gap is an unconverged 7.92 eV. Extrapolating the mesh, from 8 and 27 points, changes that by −0.01 eV. Extrapolating the basis, by runs with harder PAW files and cutoffs of up to 260 eV on a coarser mesh, and by a remainder that is fitted to higher cutoffs in small cells, changes it by +0.63 eV. The numerical error is about ±0.10 eV, mostly from the basis.", "Leaving out phonons usually makes so wide a gap wider than the real one, but G₀W₀ itself can fall short here, and the two errors then partly cancel: against measured gaps with the phonons' narrowing removed, G₀W₀ from r²SCAN was 0.3 eV too narrow in MgO and 0.9 in LiF.", "Spin–orbit coupling changes r²SCAN's gap by under 0.02 eV."]}, "run_times": {"this_property": ["G₀W₀@r²SCAN quasiparticle energies with their ground state, 4 runs (21 atoms): from 11 s (4 k-points, 606 bands, 100 eV screening cutoff) to 31 s (4 k-points, 1,217 bands, 165 eV screening cutoff) on 4 vCPUs (AMD EPYC), summing to 75 s.", "G₀W₀@r²SCAN quasiparticle energies with their ground state, 2 runs (21 atoms): 13 s (3×3×3 k-mesh, 606 bands, 100 eV screening cutoff) and 31 s (4 k-points, 2,348 bands, 260 eV screening cutoff) on 16 vCPUs (AMD EPYC).", "r²SCAN single point with band energies, 2 runs (21 atoms, 50 k-points): 9 s (bands at 5 k-points) and 10 s (bands at 2 k-points) on 4 vCPUs (AMD EPYC).", "r²SCAN+SOC single point with band energies (21 atoms, 50 k-points, with a search for the band edges over many further k-points): 16 s on 16 vCPUs (AMD EPYC).", "Together these used 22 vCPU-minutes."]}}